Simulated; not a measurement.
{"formula": "Mg3ZrPt4", "space_group": "P4/mmm", "property": "Bader charges", "method": {"name": "r²SCAN, with Bader's analysis of the density", "program": "our DFT code", "known_error": "In our tests on over 100 crystals, our DFT code's and VASP's mean charges of an element differed by 0.01 e in the median, and by about 0.3 e at most, in perchlorates, where our DFT code's match a calculation with all the electrons."}, "notes": ["Sites are numbered by element in the order of the structure's list, and are given only where an element's atoms differ by 0.05 e or more.", "A Bader charge is not an oxidation state: in a salt it's usually smaller, and in an alloy it also counts how the atoms share the space.", "Our own script averages the atoms' charges, and gives any maximum of the density on a bond between two like atoms of a non-metal or metalloid to those atoms.", "Electrons between the atoms, as in an electride, count as an atom's unless the density has a maximum there.", "The values leave out spin–orbit coupling."], "caution": "The crystal's structure or ground state is in some doubt; see the notes after the results.", "values": {"mean_charges_e": {"Mg": 1.62, "Zr": 1.62, "Pt": -1.62}, "charges_of_unlike_sites_e": {"Pt1": -1.68, "Pt2": -1.57}, "mean_basin_volumes_Å3": {"Mg": 5.1, "Zr": 13.0, "Pt": 25.2}}, "structure": {"cell": {"a": 3.045, "c": 13.92}, "sites": [["Mg", "1a", 0, 0, 0], ["Mg", "2g", 0, 0, 0.2386], ["Zr", "1b", 0, 0, 0.5], ["Pt", "2h", 0.5, 0.5, 0.1196], ["Pt", "2h", 0.5, 0.5, 0.3629]], "relaxed_in": "r²SCAN", "starting_structure": "a guess, made by putting other elements into a known structure and scaling its cell"}, "ground_state": {"method": "r²SCAN", "program": "our DFT code", "energy_above_hull_meV_per_atom": 48, "magnetic_order": "antiferromagnetic", "kind_of_order_is_decided_in_this_method": false}, "notes_on_the_results": {"notes": ["The remaining notes are on the crystal's structure and ground state.", "Another structure of this formula, one from Alexandria in space group Pmma, lies 41 meV per atom below the crystal.", "The magnetic order is undecided, since the lowest states are too close to rank with confidence. DFT often gives a metal weak moments that the real one lacks, so this one's may not be real."]}, "run_times": {"this_property": ["Our DFT code, r²SCAN single point with Bader charges (16 atoms, 338 k-points, spin-polarised): 26 s on 16 vCPUs (AMD EPYC)."]}}